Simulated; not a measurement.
{"material": "amorphous SiO₂/largely crystalline HfO₂ with an oxide layer of 50% Nb and 50% Tb", "family": "dipole layers between amorphous silica and largely crystalline hafnia", "design": {"dopant": "Nb", "codopant": "Tb", "share": 50}, "added_cations_1e14_per_cm2": {"Nb": 3.63, "Tb": 3.63}, "method": "Learned potentials made this structure. NEP89 quenched the two films, and PET-MAD relaxed them, and then, with every mass set to 25 u, melted the middle of the stack at 5000 K, held it at 3200 K for 4.5 ps, cooled it to 1400 K in 9 ps and then to 100 K, and relaxed it. r²SCAN in our DFT code at 500 eV (PAW, Γ point, dipole correction) then relaxed it for up to 12 steps, towards 0.12 eV/Å. Atoms tagged 0 stayed where the potentials put them, and those tagged 2 moved as one body. The undoped stacks' and crystalline oxides' values were calculated beforehand in our DFT code, with the same PAW files. A threshold shift is the vacuum step of a blank, which is the same stack with a layer of HfO₂, less this stack's. The learned potential is poor for open 4f shells, so it melted Y in place of Tb, and only the DFT relaxation tells the two apart. There Tb is trivalent, with its 4f electrons held in the core, so their levels are left out of the gap.", "check_against_measurements": "This method missed its check: for six elements, differences between mean shifts were 0.32 V off, where 0.25 was allowed and predicting no change gives 0.44. That supports a large change's direction, and not its size. The other quantities are unchecked. No measured shift was compared for Nb. No measured shift was compared for Tb.", "limits": "There is no silicon channel, gate metal or fixed charge, and the layer was put at the interface by hand. The potentials have no explicit long-range electrostatics. PET-MAD's energies favour large dipoles more than r²SCAN's do, so it probably exaggerates differences between layers. The slab's free faces can set its gap. The melt's height is fixed by an assumed volume for each oxide, which the added thickness mostly repeats.", "note": "This is one small glass. Its step scatters from glass to glass by 0.6 to 1.2 V, depending on the layer, so only the mean of many is a prediction. A state's shares are as our DFT code divides it among the atoms, and another division would give other shares.", "caution": "Some of these results are doubtful; see the notes after them.", "zero_of_the_shifts": "The blank only adds HfO₂ to HfO₂, which should shift nothing, yet its vacuum step lies 0.26 ± 0.05 V from that of the stack with no layer, for an unknown cause. So the zero of these shifts is unsure by about that much, and those from the blank were mostly more negative than the measured ones. This layer's mean shift is negative from the blank and positive from the stack with no layer, so the calculation doesn't show which way it moves a threshold.", "threshold_shift_of_all_cells_V": {"mean": -0.138, "standard_error": 0.072, "cells": 128, "mean_from_the_stack_with_no_layer": 0.127}, "r2SCAN": {"vacuum_step_hafnia_less_silica_eV": -0.465, "slab_gap_eV": 3.46, "highest_filled_state_shares": {"Si": 0.0, "O": 0.94, "Hf": 0.03, "Tb": 0.02, "Nb": 0.0}, "lowest_empty_state_shares": {"Si": 0.0, "O": 0.34, "Hf": 0.07, "Tb": 0.01, "Nb": 0.58}, "threshold_shift_V": -0.776, "largest_force_left_eV_per_angstrom": 0.109, "dopants": {"Nb": {"effective_coordination_number": 4.8, "oxygen_bond_angstrom": 1.936, "share_of_its_oxygens_on_Si": 0.16, "share_of_its_oxygens_on_Hf": 0.63}, "Tb": {"effective_coordination_number": 4.79, "oxygen_bond_angstrom": 2.249, "share_of_its_oxygens_on_Si": 0.38, "share_of_its_oxygens_on_Hf": 0.48}}, "Si_O_Si_bridges": 44, "oxygens_on_one_Si": 8, "O_O_bonds": 0}, "structure_from_the_learned_potentials": {"cell_angstrom": [10.5, 10.5, 30.0], "elements": "Si Si O O O O Si Si O Si Si Si O O Si O O O O O Si Si Si O Si Si O O Si Si O Si O O O O O Si Si O O O O O O O O O O O Si O Si O O O Si O O O Si O O O O O O O O Si Si O O O O O Hf Hf Hf O O O Hf O O O O O Hf O Hf O Hf O O O O Hf O O Hf O Hf Hf Hf O O Hf Hf O Hf O O O O O Hf O O O O O Hf Hf Hf O Hf O Hf O O O O O O Hf O O O O O Hf O Hf O Tb O O O O O O O Nb O O O O Tb Tb Tb Nb Nb O O O O Nb", "tags": "111011101000100000101010100111110001000011100110010010100101111001100101112111111212122221212121122212221112112222121112212121122211112222221121111111111111111111111111", "positions_angstrom": [[1.386, 0.774, 12.373], [8.051, 1.112, 9.45], [2.147, 5.812, 9.848], [2.651, 1.291, 7.462], [4.433, 9.308, 13.713], [8.343, 9.197, 12.515], [4.545, 8.187, 12.533], [8.625, 1.405, 6.352], [8.47, 6.66, 12.716], [2.862, 2.906, 7.392], [1.826, 6.92, 8.745], [10.411, 3.842, 6.303], [3.778, 6.807, 12.888], [6.499, 3.457, 7.626], [7.624, 4.631, 7.67], [4.256, 3.054, 6.471], [7.015, 5.874, 6.846], [8.949, 10.359, 5.93], [6.098, 7.791, 12.342], [7.37, 8.236, 5.804], [8.796, 0.267, 12.293], [3.783, 0.12, 7.5], [2.373, 4.243, 10.101], [3.461, 9.398, 6.468], [7.645, 7.87, 11.927], [7.291, 8.768, 9.01], [8.755, 1.414, 7.996], [7.67, 4.315, 11.867], [8.49, 4.989, 13.047], [7.113, 4.0, 10.388], [7.898, 1.147, 13.262], [2.438, 6.301, 13.643], [2.096, 7.242, 5.599], [6.136, 8.044, 8.12], [7.091, 1.838, 5.866], [1.798, 7.708, 14.175], [9.135, 4.276, 7.216], [0.604, 6.722, 6.086], [6.324, 7.329, 6.657], [3.176, 3.6, 8.851], [3.218, 3.81, 11.397], [10.36, 0.302, 12.808], [7.344, 2.448, 9.993], [7.843, 4.937, 9.234], [9.776, 2.42, 5.721], [7.684, 7.907, 10.323], [1.697, 8.359, 9.573], [1.421, 3.504, 6.886], [3.222, 7.095, 7.922], [5.544, 4.271, 10.679], [3.409, 7.758, 6.444], [8.639, 8.682, 8.051], [4.728, 3.609, 11.958], [4.869, 7.239, 5.935], [3.845, 8.764, 11.194], [10.0, 7.893, 5.822], [8.78, 8.806, 6.403], [1.966, 0.146, 10.988], [7.026, 10.352, 9.258], [1.563, 5.312, 12.708], [0.826, 3.919, 12.248], [5.16, 2.113, 12.276], [0.87, 3.792, 10.609], [5.224, 0.85, 7.275], [3.758, 9.966, 8.96], [9.891, 4.198, 12.923], [6.238, 0.034, 15.957], [0.204, 5.249, 5.466], [0.657, 6.54, 7.704], [2.792, 9.438, 10.168], [5.748, 2.313, 6.754], [8.983, 0.63, 10.704], [5.16, 5.36, 16.469], [3.683, 4.689, 19.556], [7.989, 2.457, 24.529], [3.759, 2.309, 14.92], [5.068, 7.901, 20.383], [10.326, 4.13, 20.342], [1.253, 7.574, 19.84], [1.142, 9.395, 20.878], [9.358, 2.259, 19.802], [2.739, 5.961, 24.522], [7.91, 6.659, 18.969], [10.43, 2.459, 24.472], [6.617, 0.752, 18.677], [7.991, 5.955, 24.524], [2.732, 9.46, 24.526], [10.384, 7.712, 22.515], [9.135, 7.708, 24.101], [1.674, 10.332, 16.212], [6.548, 9.456, 23.001], [1.352, 9.009, 18.32], [9.136, 0.706, 24.104], [6.263, 4.16, 18.544], [7.661, 4.203, 22.712], [4.136, 2.332, 20.101], [6.28, 9.447, 20.885], [3.882, 0.708, 24.102], [5.134, 0.706, 22.517], [7.664, 0.704, 22.715], [8.437, 1.315, 18.259], [5.135, 7.706, 22.515], [3.882, 7.709, 24.098], [3.885, 4.208, 24.103], [5.463, 0.767, 20.27], [6.521, 2.448, 20.914], [0.858, 3.98, 18.632], [1.299, 5.961, 22.995], [2.764, 9.272, 14.883], [9.42, 0.36, 16.676], [6.549, 5.955, 23.0], [7.662, 7.708, 22.713], [5.134, 4.207, 22.518], [10.386, 0.708, 22.516], [8.27, 2.979, 17.081], [10.431, 5.96, 24.469], [3.813, 5.958, 18.044], [1.575, 1.045, 18.902], [1.204, 2.548, 20.896], [2.412, 7.712, 22.707], [2.414, 0.711, 22.71], [9.432, 10.271, 19.2], [6.548, 2.454, 23.002], [2.622, 2.892, 18.811], [1.296, 9.461, 22.996], [3.295, 7.294, 19.892], [0.239, 0.717, 20.394], [10.426, 9.461, 24.471], [1.299, 2.46, 22.998], [2.737, 2.46, 24.527], [1.966, 6.523, 17.904], [7.838, 8.537, 17.442], [6.197, 6.101, 20.705], [3.057, 4.116, 17.136], [5.173, 9.456, 24.469], [9.136, 4.205, 24.099], [5.179, 2.456, 24.475], [5.181, 5.96, 24.475], [7.984, 9.457, 24.534], [2.413, 4.21, 22.712], [0.961, 5.837, 20.824], [5.414, 4.049, 20.387], [10.385, 4.206, 22.513], [9.973, 9.032, 17.502], [8.687, 5.141, 19.849], [8.258, 7.115, 15.271], [8.029, 5.022, 14.592], [4.117, 9.852, 19.4], [5.692, 7.405, 18.485], [2.13, 0.249, 13.695], [4.727, 4.405, 13.418], [6.21, 7.856, 15.395], [3.567, 1.456, 17.59], [2.857, 10.31, 17.955], [6.049, 3.164, 15.492], [8.014, 5.856, 17.132], [3.924, 9.053, 16.683], [10.119, 7.635, 16.09], [5.87, 1.341, 14.143], [0.936, 4.99, 16.63], [0.316, 1.275, 15.16], [6.951, 4.232, 16.803], [4.167, 4.014, 15.228], [2.664, 5.419, 14.996], [9.73, 7.535, 19.04], [0.588, 3.167, 15.716], [1.265, 2.391, 12.699], [6.032, 8.956, 16.789]]}, "structure_after_r2SCAN": {"cell_angstrom": [10.5, 10.5, 30.0], "elements": "Si Si O O O O Si Si O Si Si Si O O Si O O O O O Si Si Si O Si Si O O Si Si O Si O O O O O Si Si O O O O O O O O O O O Si O Si O O O Si O O O Si O O O O O O O O Si Si O O O O O Hf Hf Hf O O O Hf O O O O O Hf O Hf O Hf O O O O Hf O O Hf O Hf Hf Hf O O Hf Hf O Hf O O O O O Hf O O O O O Hf Hf Hf O Hf O Hf O O O O O O Hf O O O O O Hf O Hf O Tb O O O O O O O Nb O O O O Tb Tb Tb Nb Nb O O O O Nb", "tags": "111011101000100000101010100111110001000011100110010010100101111001100101112111111212122221212121122212221112112222121112212121122211112222221121111111111111111111111111", "positions_angstrom": [[1.48, 0.718, 12.325], [8.105, 1.063, 9.448], [2.134, 5.81, 9.844], [2.651, 1.291, 7.462], [4.628, 9.274, 13.576], [8.578, 9.058, 12.449], [4.673, 8.108, 12.424], [8.625, 1.405, 6.352], [8.559, 6.529, 12.661], [2.862, 2.906, 7.392], [1.826, 6.92, 8.745], [10.411, 3.842, 6.303], [3.949, 6.704, 12.785], [6.499, 3.457, 7.626], [7.624, 4.631, 7.67], [4.256, 3.054, 6.471], [7.015, 5.874, 6.846], [8.949, 10.359, 5.93], [6.224, 7.749, 12.24], [7.37, 8.236, 5.804], [8.908, 0.156, 12.196], [3.783, 0.12, 7.5], [2.385, 4.246, 10.099], [3.461, 9.398, 6.468], [7.782, 7.778, 11.879], [7.291, 8.768, 9.01], [8.755, 1.414, 7.996], [7.655, 4.232, 11.848], [8.551, 4.862, 12.982], [7.14, 3.945, 10.355], [7.873, 1.007, 13.02], [2.654, 6.186, 13.616], [2.096, 7.242, 5.599], [6.136, 8.044, 8.12], [7.091, 1.838, 5.866], [2.026, 7.603, 14.128], [9.135, 4.276, 7.216], [0.604, 6.722, 6.086], [6.324, 7.329, 6.657], [3.176, 3.6, 8.851], [3.249, 3.844, 11.381], [10.438, 0.317, 12.772], [7.446, 2.406, 9.998], [7.843, 4.937, 9.234], [9.776, 2.42, 5.721], [7.754, 7.871, 10.272], [1.693, 8.352, 9.56], [1.421, 3.504, 6.886], [3.222, 7.095, 7.922], [5.563, 4.157, 10.58], [3.409, 7.758, 6.444], [8.639, 8.682, 8.051], [4.76, 3.481, 11.858], [4.869, 7.239, 5.935], [3.885, 8.684, 11.131], [10.0, 7.893, 5.822], [8.78, 8.806, 6.403], [2.007, 0.115, 10.923], [7.026, 10.352, 9.258], [1.63, 5.232, 12.794], [0.925, 3.846, 12.267], [5.077, 1.943, 12.077], [0.91, 3.762, 10.621], [5.224, 0.85, 7.275], [3.758, 9.966, 8.96], [9.943, 4.075, 12.842], [6.591, -0.137, 15.757], [0.204, 5.249, 5.466], [0.657, 6.54, 7.704], [2.819, 9.397, 10.149], [5.748, 2.313, 6.754], [9.106, 0.502, 10.602], [5.563, 5.114, 16.295], [4.184, 4.434, 19.38], [8.549, 2.176, 24.311], [3.919, 2.127, 14.811], [5.558, 7.642, 20.191], [10.807, 3.85, 20.166], [1.728, 7.31, 19.684], [1.671, 9.163, 20.674], [9.843, 2.001, 19.606], [3.299, 5.681, 24.304], [8.345, 6.332, 18.819], [10.991, 2.179, 24.254], [7.051, 0.364, 18.453], [8.551, 5.675, 24.306], [3.292, 9.18, 24.308], [10.944, 7.432, 22.297], [9.695, 7.428, 23.883], [2.017, 10.235, 16.13], [7.108, 9.176, 22.783], [1.786, 8.775, 18.16], [9.696, 0.425, 23.886], [6.723, 3.911, 18.309], [8.222, 3.922, 22.494], [4.633, 2.08, 19.938], [6.788, 9.176, 20.674], [4.443, 0.427, 23.884], [5.695, 0.426, 22.299], [8.224, 0.424, 22.498], [8.845, 1.058, 18.101], [5.695, 7.425, 22.297], [4.443, 7.429, 23.881], [4.445, 3.928, 23.885], [5.933, 0.488, 20.086], [7.05, 2.145, 20.67], [1.308, 3.758, 18.459], [1.859, 5.681, 22.778], [2.997, 9.161, 14.793], [9.81, 0.107, 16.547], [7.109, 5.675, 22.782], [8.223, 7.427, 22.496], [5.695, 3.926, 22.3], [10.946, 0.427, 22.298], [8.576, 2.636, 16.807], [10.992, 5.68, 24.251], [4.275, 5.741, 17.902], [1.982, 0.841, 18.678], [1.734, 2.282, 20.674], [2.973, 7.431, 22.489], [2.974, 0.43, 22.492], [9.848, 10.001, 19.05], [7.108, 2.173, 22.784], [3.076, 2.676, 18.674], [1.856, 9.18, 22.778], [3.775, 7.035, 19.77], [0.697, 0.448, 20.191], [10.987, 9.18, 24.253], [1.86, 2.179, 22.78], [3.298, 2.18, 24.309], [2.43, 6.335, 17.818], [8.259, 8.287, 17.184], [6.742, 5.852, 20.467], [3.438, 3.919, 16.99], [5.734, 9.176, 24.251], [9.696, 3.924, 23.881], [5.74, 2.176, 24.257], [5.741, 5.68, 24.257], [8.544, 9.176, 24.316], [2.974, 3.929, 22.494], [1.465, 5.555, 20.625], [5.931, 3.757, 20.154], [10.946, 3.925, 22.295], [10.399, 8.769, 17.38], [9.167, 4.838, 19.66], [8.594, 6.944, 15.243], [8.119, 4.844, 14.534], [4.568, 9.59, 19.232], [6.088, 7.147, 18.272], [2.243, 0.094, 13.587], [4.892, 4.245, 13.309], [6.53, 7.71, 15.256], [4.044, 1.234, 17.479], [3.278, 10.099, 17.834], [6.279, 2.892, 15.286], [8.466, 5.544, 16.982], [4.27, 8.903, 16.493], [10.562, 7.272, 16.043], [5.874, 1.075, 13.919], [1.218, 4.961, 16.55], [0.632, 1.219, 15.109], [7.328, 3.955, 16.499], [4.427, 3.813, 15.145], [2.998, 5.333, 14.953], [10.159, 7.261, 18.884], [0.827, 3.175, 15.533], [1.42, 2.326, 12.68], [6.418, 8.83, 16.644]]}, "notes_on_the_results": {"known_limit": "Where our DFT code holds a lanthanide's 4f shell in the core, it uses pslibrary's PAW files with an added f projector. That projector was set by agreement with VASP, so a repeat in VASP isn't wholly independent. "}, "run_times": ["melt and quench of 2 cells with the learned potential PET-MAD, 64 runs (168 atoms): 2,110 to 5,756 s each on 4 vCPUs (AMD EPYC, Intel Xeon).", "r²SCAN relaxation in our DFT code, 128 runs (168 atoms): 141 to 1,227 s each on 16 vCPUs (AMD EPYC, Intel Xeon).", "HSE06 single point in our DFT code, 4 runs (168 atoms): 643 to 1,823 s each on 16 vCPUs (AMD EPYC, Intel Xeon)."]}